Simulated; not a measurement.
{"formula": "NiAuF6", "space_group": "R-3", "property": "relaxed structure and formation energy", "method": {"name": "r²SCAN+U (U = 2.4 eV on Ni)", "program": "our DFT code", "known_error": "On oxides and halides with a U in our tests, it missed measured formation enthalpies by 0.03 eV per atom and volumes by 1% on average. Its competing phases and elements may have used any of our builds. Put on one zero, their energies agreed within 0.13 meV per atom in nine of ten, but about one magnetic run in fifty ended in another state."}, "notes": ["A learned potential took the relaxation's first steps, and DFT finished it. No distortion of lower symmetry was looked for, except any that an order of spins or orbitals brings, so the crystal may be unstable against one.", "The values with spin–orbit coupling rest on a further run, with no atom moved and the spins started along c. All the others leave it out. In our tests on six compounds, our DFT code and VASP differed by 0.01 eV per atom on average in the coupling's effect on the formation energy.", "The hull is built from a list of measured and predicted phases of these elements, in the same method. Most of those were relaxed by a learned potential and then loosely by DFT, which in a few left the potential's cell as it was.", "The energies of the metals with a U, and of O₂, F₂ and Cl₂, each have a shift that is fitted to measured formation enthalpies.", "In our tests on fluorides of Cr and Co, the method favoured the metal's higher valence by about 0.2 eV per metal atom, which bears on the energy above the hull.", "The formation energy is relative to Ni's fitted energy, fcc Au and F₂'s fitted energy.", "Our list of phases has no other structure of this formula, so none was compared.", "r²SCAN+U can choose the wrong magnetic order, or give one to a crystal that really has none."], "caution": "Some of these results are doubtful; see the notes after them.", "values": {"formation_energy_eV_per_atom": -1.512, "energy_above_hull_meV_per_atom": 48, "band_gap_eV": 0.83, "gap_is_direct": false, "least_direct_gap_eV": 0.94, "density_g_per_cm3": 6.12, "volume_Å3_per_atom": 12.54, "magnetic_order": "ferrimagnetic", "kind_of_order_is_decided_in_this_method": true, "net_moment_μB_per_formula_unit": 1.0, "formation_energy_with_spin_orbit_eV_per_atom": -1.535, "band_gap_with_spin_orbit_eV": 0.81, "dimensions_of_bonding": 3, "is_polar": false, "nearest_neighbours_Å": {"Ni–F": 1.98, "Au–F": 2.02}, "neighbours": {"Ni": "6 F at 1.98 Å [NiF₆ octahedron]", "Au": "6 F at 2.02 Å [AuF₆ octahedron]", "F": "1 Ni at 1.98 Å and 1 Au at 2.02 Å (Ni–F–Au 136°)"}, "shortest_distances_of_other_pairs_Å": {"Ni–Au": 3.7}, "lowest_mixture_of_other_formulas": [{"formula": "NiAu2F12", "space_group": "P-1", "share_of_atoms": 0.469, "formation_energy_eV_per_atom": -1.296, "structure_is_from": "our own calculations"}, {"formula": "NiAu2F8", "space_group": "P2_1/c", "share_of_atoms": 0.344, "formation_energy_eV_per_atom": -1.512, "structure_is_from": "the Materials Project"}, {"formula": "NiF2", "space_group": "P4_2/mnm", "share_of_atoms": 0.188, "formation_energy_eV_per_atom": -2.309, "structure_is_from": "the Materials Project"}], "energy_above_that_mixture_meV_per_atom": 48}, "structure": {"cell": {"a": 4.987, "c": 13.967}, "sites": [["Ni", "3a", 0, 0, 0], ["Au", "3b", 0, 0, 0.5], ["F", "18f", 0.0029, 0.3497, 0.7488]], "relaxed_in": "r²SCAN+U (U = 2.4 eV on Ni)", "before_relaxation": {"source": "a calculated one, made by putting other elements into a structure from the Materials Project or the Crystallography Open Database and relaxing it with the learned potential PET-OMat", "space_group": "R-3", "cell": {"a": 5.117, "c": 14.098}, "sites": [["Ni", "3a", 0, 0, 0], ["Au", "3b", 0, 0, 0.5], ["F", "18f", 0.0021, 0.36, 0.7486]]}}, "notes_on_the_results": {"notes": ["Through its 6 F, Ni shares corners with 6 Au. Through its 6 F, Au shares corners with 6 Ni.", "A distortion to a lower symmetry strains the crystal by up to 2.9% and shifts atoms by up to 0.08 Å, which is averaged out in the structure that is given. Before that averaging, Ni has 6 F (2 at 1.91 and 4 at 2.01 Å).", "Occupations of the d shells' natural orbitals, out of 1 for each spin, with U = 2.4 eV on Ni: Ni, majority 1.00 × 3, 0.98, 0.95 and minority 1.00, 0.99 × 2, 0.13, 0.09.", "The band gap runs from the top of the valence bands at Γ in the minority spin to the bottom of the conduction bands at a point near k = (0.14, 0.21, 0.88) in the other. The least direct gap within one spin lies at the zone-boundary point k = (0, 0.5, 1). Here k is in the reciprocal axes of the conventional cell.", "The crystal has moments on Au, which has no U, and in our tests on such compounds the gap in r²SCAN+U was typically a third of HSE06's."]}, "run_times": {"relaxation_and_ground_state": ["Our DFT code, r²SCAN+U single point (8 atoms, 98 k-points, spin-polarised): 20 s on 4 vCPUs (AMD EPYC).", "Our DFT code, r²SCAN+U search for the lowest filling of the orbitals (8 atoms, 3×3×3 k-mesh, spin-polarised, light settings): 17 s on 4 vCPUs (AMD EPYC).", "Our DFT code, r²SCAN+U single point, 16 runs: from 7 s (8 atoms, 6×6×6 k-mesh, light settings) to 24 s (16 atoms, 108 k-points, spin-polarised, light settings) on 4 vCPUs (AMD EPYC), summing to 4.2 min.", "Our DFT code, r²SCAN+U single point, 16 runs (spin-polarised): from 7 s (16 atoms, 72 k-points, light settings) to 44 s (16 atoms, 500 k-points) on 16 vCPUs (AMD EPYC), summing to 4.5 min.", "Our DFT code, r²SCAN+U relaxation, 3 runs (spin-polarised): from 15 s (8 atoms, 432 k-points, 7 steps) to 85 s (16 atoms, 200 k-points, 15 steps) on 16 vCPUs (AMD EPYC), summing to 2.9 min.", "Our DFT code, r²SCAN+U single point with band energies, 3 runs (8 atoms, 432 k-points, spin-polarised): from 14 s (bands at 15 k-points) to 43 s (bands at 657 k-points) on 16 vCPUs (AMD EPYC), summing to 72 s.", "Our DFT code, r²SCAN+U single point with band energies (8 atoms, 5×5×5 k-mesh, bands at 21 k-points, spin-polarised): 19 s on 4 vCPUs (AMD EPYC).", "Our DFT code, r²SCAN+U+SOC single point with band energies (8 atoms, 5×5×5 k-mesh, bands at 21 k-points): 64 s on 16 vCPUs (AMD EPYC).", "Together these used 2.9 vCPU-hours."]}}